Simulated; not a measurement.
{"material": "amorphous Si₇₃C₂₇ at 2.199 g/cm³", "nominal_atomic_percent": {"C": 27.0, "Si": 73.0}, "how_its_cells_were_made": "Learned potentials (NEPs) cooled 6 melts of about 100 atoms (starting temperature 2800 to 3400 K) at 6.2 to 110 K/ps, at the stated density. Of several coolings of each, the amorphous one of lowest energy was annealed by the learned potential PET-MAD. The amorphous ones were 6 from the NEP fitted to PBEsol. VASP, in r²SCAN+rVV10 without spin, then relaxed each glass's atoms at 0 K. Springs hindered gas molecules from forming while it was hot. The density is an input. So fast a quench leaves far more dangling bonds than a real film has, and the composition may really crystallise or unmix.", "cell": "Number 4 of 6. One cell's values scatter about the glass's.", "atoms_in_the_cell": {"C": 27, "Si": 73}, "structure": {"method": "A learned potential's quench, last relaxed in r²SCAN+rVV10 by our DFT code.", "cubic_cell_side_angstrom": 12.149, "positions_angstrom": {"C": [[6.45, 7.04, 1.55], [11.52, 7.4, 4.39], [10.27, 2.62, 3.37], [8.75, 6.23, 11.41], [7.05, 1.21, 6.32], [7.51, 4.4, 9.24], [7.3, 6.45, 6.64], [5.7, 4.07, 1.46], [3.59, 8.56, 3.77], [7.14, 2.98, 4.03], [8.84, 3.66, 6.68], [8.71, 4.64, 1.66], [11.64, 5.23, 2.36], [11.9, 4.44, 5.46], [5.39, 5.7, 4.08], [5.72, 3.94, 6.62], [10.05, 5.79, 7.72], [3.35, 6.0, 8.96], [4.05, 2.98, 3.37], [5.51, 5.9, 11.08], [9.48, 7.78, 2.01], [9.32, 5.39, 4.37], [4.17, 6.76, 6.21], [1.25, 6.78, 6.95], [2.65, 3.91, 6.28], [1.15, 2.75, 3.51], [2.07, 5.75, 3.99]], "Si": [[10.06, 4.84, 10.99], [11.91, 10.17, 1.82], [10.11, 11.43, 2.78], [4.3, 2.83, 1.41], [11.96, 2.56, 8.56], [2.12, 6.6, 10.43], [7.27, 3.05, 5.92], [10.95, 2.14, 1.56], [9.4, 7.76, 10.57], [10.41, 1.01, 4.46], [4.18, 2.76, 6.46], [5.67, 5.69, 5.97], [10.46, 6.45, 3.19], [2.08, 9.42, 4.63], [6.93, 10.76, 3.4], [7.76, 1.73, 11.88], [3.73, 9.41, 2.12], [2.28, 11.87, 4.31], [5.4, 9.09, 4.33], [3.22, 9.79, 8.0], [8.85, 10.48, 7.47], [8.72, 3.04, 9.95], [10.23, 8.86, 0.5], [3.6, 7.97, 9.4], [6.24, 0.3, 9.98], [0.51, 6.53, 8.74], [5.66, 8.65, 0.82], [5.66, 3.99, 3.33], [8.31, 5.18, 7.72], [0.49, 8.41, 3.22], [6.47, 7.13, 3.47], [2.51, 3.26, 12.14], [8.86, 10.69, 11.96], [10.57, 7.44, 8.51], [0.66, 1.41, 4.88], [2.87, 5.8, 7.14], [7.26, 5.24, 10.88], [0.82, 3.2, 6.51], [8.85, 0.56, 6.53], [6.74, 10.78, 0.99], [9.72, 2.35, 7.85], [6.55, 1.01, 4.46], [8.31, 6.5, 1.15], [3.71, 6.67, 4.36], [4.2, 1.4, 4.46], [5.96, 3.6, 8.5], [7.34, 3.83, 0.61], [7.96, 10.83, 9.74], [11.23, 4.75, 8.91], [5.79, 1.33, 7.87], [8.28, 6.8, 5.03], [9.05, 9.37, 3.29], [2.53, 3.87, 4.2], [10.55, 4.36, 1.04], [0.56, 6.14, 5.3], [1.41, 8.73, 6.83], [10.08, 8.37, 5.19], [1.21, 1.99, 1.73], [11.75, 3.79, 3.68], [7.07, 8.24, 7.4], [9.51, 0.51, 0.8], [4.49, 4.92, 9.84], [10.16, 4.83, 6.0], [8.76, 3.82, 3.39], [4.77, 8.52, 6.67], [2.64, 5.64, 0.53], [5.62, 0.65, 0.12], [1.82, 11.58, 1.99], [1.19, 6.22, 2.33], [5.15, 5.74, 0.79], [5.43, 7.78, 10.79], [7.34, 8.58, 9.72], [10.94, 9.31, 7.15]]}}, "density": {"method": "It's an input.", "g_per_cm3": 2.2}, "pressure": {"method": "The static pressure at that density, in r²SCAN+rVV10 by our DFT code.", "known_error": "It was within 1.5 GPa of VASP's in 19 films. It depends on the quench, and isn't a prediction of a deposited film's stress.", "gpa": -5.3}, "thermal_conductivity": {"method": "Calculated by the harmonic theory of Allen and Feldman, in r²SCAN+rVV10 without spin, by our plane-wave PAW DFT code. That relaxed the cell's atoms again at its volume, to 0.003 eV/Å, and found its force constants by perturbation theory, at 500 eV and the k-point (¼, ¼, ¼). They were interpolated to 4×4×4 wavevectors, with the long-ranged forces of the Born charges. A mode's diffusivity sums its couplings to the others by the heat flux, and we gave that sum's delta function a Gaussian's standard deviation of 1.3 meV, which is four spacings of the lower half of the modes. The modes have Bose–Einstein statistics, and the structure is frozen at every temperature. Anharmonicity, the long free paths of sound waves, any electrons' heat and a film's interfaces are left out.", "known_error": "It failed its check, and can read far too low. For 17 films of silicon nitride, silicon and carbon at room temperature, it gave a median 0.7 of the measured value, and 0.4 to 1.0 for eight in ten. It told them apart no better than one constant does. Hydrogenated silicon came out at a third of the measured value, and a bulk diamond-like carbon at under a tenth. Three carbon films read 0.8 to 1.5 at room temperature, and 0.4 to 0.9 at 100 K.", "cautions": ["Some of these results are doubtful; see the notes after them."], "at_300_k_w_per_m_k": 0.646, "along_x_y_and_z_at_300_k_w_per_m_k": [0.737, 0.522, 0.68], "by_temperature_w_per_m_k": {"100 K": 0.336, "150 K": 0.473, "200 K": 0.558, "250 K": 0.612, "300 K": 0.646, "400 K": 0.687, "500 K": 0.708, "600 K": 0.721}, "notes_on_the_results": {"cautions": ["In this cell, halving or doubling the Gaussian changes the value at 100 K by 13%."]}}, "dielectric_response": {"method": "Perturbation theory in r²SCAN+rVV10 by our DFT code, on a shifted 2×2×2 mesh, with the ions' part from the harmonic modes at Γ. One soft mode can dominate that part in a cell.", "known_error": "These weren't checked against measurements, and defect levels in a quenched cell's gap can inflate them. In 16 cells the electronic constant was a median 7% above that of a method in VASP, and the static one 11%.", "electronic_dielectric_constant": 12.7, "static_dielectric_constant": 16.3, "mean_born_charges_e": {"C": -3.07, "Si": 1.13}}, "notes_on_the_results": {"remarks": ["The cells that count have small voids, as 4% of their volume lies over 2.5 Å from any atom."]}, "run_times": ["r²SCAN+rVV10 relaxation, perturbation theory with a field and Allen–Feldman sums in our DFT code (100 atoms): 854 s on 16 vCPUs (AMD EPYC)."]}